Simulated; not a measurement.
{"formula": "CrAm2O4", "space_group": "I4/mmm", "property": "a calculation that gave no result", "of": {"calculation": "a metal's optical spectrum", "settings": {"wavelength": 633, "thickness": 10, "windows": true}}, "method": {"name": "a metal's optical spectrum, for the crystal as relaxed in r²SCAN+U (U = 1 eV on Cr)", "program": "dft"}, "notes": ["The remaining notes are on the crystal's structure and ground state.", "Nearly all the compounds of Am from which the hull is built are copies of like elements' compounds, so a missing competing phase is likelier than usual.", "A partly filled 5f shell has several states in r²SCAN, and a calculation can end in one that is up to 0.1 eV per atom above the lowest, with another gap and another ranking of the magnetic orders. In our tests against measurement, r²SCAN bound trivalent americium too weakly, by about 0.8 eV for each Am atom, and tetravalent by 0.4. So it can make americium divalent where it really isn't.", "The ground state's moments on americium are the spins alone, without the orbital moments that spin–orbit coupling brings. In trivalent americium, the usual kind, the orbital moment cancels the spin, so americium may really have no moment.", "r²SCAN puts the filled 5f levels of americium too high and the empty ones too low, which can close a gap.", "r²SCAN+U can choose the wrong magnetic order, or give one to a crystal that really has none."], "caution": "The crystal's structure or ground state is in some doubt; see the notes after the results.", "structure": {"cell": {"a": 3.868, "c": 12.095}, "sites": [["Cr", "2a", 0, 0, 0], ["Am", "4e", 0, 0, 0.3596], ["O", "4c", 0, 0.5, 0], ["O", "4e", 0, 0, 0.1676]], "relaxed_in": "r²SCAN+U (U = 1 eV on Cr)", "starting_structure": "a guess, made by putting other elements into another crystal's structure, with its cell estimated from like compounds, by learned potentials and a fit to DFT's volumes"}, "ground_state": {"method": "r²SCAN+U", "program": "dft", "energy_above_hull_meV_per_atom": 27, "magnetic_order": "antiferromagnetic", "kind_of_order_is_decided_in_this_method": false}, "notes_on_the_results": {"notes": ["It stopped with an error.", "The remaining notes are on the crystal's structure and ground state.", "The lowest calculated mixture of competing phases rests on the fitted energy of Cr, with which that metal's compounds are usually off by 0.1 eV for each of its atoms, and seldom by over 0.3. Alloys and other metal-rich compounds of Cr are left out in r²SCAN+U, and one of them might lower the mixture.", "The magnetic order is undecided, since the lowest states are too close to rank with confidence.", "In its magnetic order, a distortion strains the crystal by up to 0.5%, which is averaged out in the structure that is given.", "The crystal comes out as a metal with its U, which suits insulators: a U favours moments, and an order of charges or orbitals that would open a gap can be missed.", "Spin–orbit coupling takes the ground state's density of states at the Fermi level from 0.14 to 1.63 per eV per atom. So large a change may come from a sharp peak, and is then unreliable."]}, "run_times": {"this_calculation": ["The DFT code, check of an input that wasn't run, unfinished: 1 s on 16 vCPUs (Intel Xeon)."]}}